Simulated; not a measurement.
{"formula": "MnAlBr6", "space_group": "C2/m", "property": "refractive index and optical absorption", "method": {"name": "r²SCAN+U+rVV10 by independent particles, moved to HSE06's gap, without excitons, local fields, phonons or spin–orbit coupling", "program": "dft", "known_error": "We have no test on magnets, and in our tests on 54 other crystals with direct gaps over 1.2 eV, it missed the refractive index measured below the gap by 3% on average."}, "notes": ["HSE06 can hold up moments and open a false gap in a compound that is really a metal, as many with one d electron or a mixed valence are.", "The onsets share the error of HSE06's gap. We have no test on such magnets, and in our tests on 44 magnetic insulators of 3d metals HSE06 missed the measured gap by 0.7 eV on average.", "The remaining notes are on the crystal's structure and ground state.", "In our tests on five chlorides and bromides, the gap in r²SCAN with a U was up to 1.5 eV too narrow.", "r²SCAN+U+rVV10 can choose the wrong magnetic order, or give one to a crystal that really has none."], "caution": "Some of these results are doubtful; see the notes after them.", "values": {"refractive_index_at_long_wavelengths": 2.27, "electronic_permittivity": 5.14, "refractive_index_at_589_nm": 1.92, "refractive_index_at_589_nm_by_polarisation": {"along b": 1.62, "perpendicular to the bc plane": 1.9, "along c": 2.22}, "birefringence_at_long_wavelengths": 0.526, "birefringence_at_589_nm": 0.604, "abbe_number": null, "onset_of_direct_absorption_at_1_per_μm_eV": 1.11, "onset_above_band_gap_eV": 0.1, "onset_of_direct_absorption_at_10_per_μm_eV": 1.75, "direct_absorption_at_589_nm_per_μm": 8.7, "efficiency_of_an_ideal_solar_cell_0.5_μm_thick_by_direct_absorption_percent": 29.1}, "structure": {"cell": {"a": 6.558, "b": 11.094, "c": 6.277, "beta": 85.24}, "sites": [["Mn", "2a", 0, 0, 0], ["Al", "2c", 0, 0, 0.5], ["Br", "4i", 0.3122, 0, 0.2591], ["Br", "8j", 0.1458, 0.1549, 0.7429]], "relaxed_in": "r²SCAN+U+rVV10 (U = 1.7 eV on Mn)", "starting_structure": "a calculated one from the Alexandria database"}, "ground_state": {"method": "r²SCAN+U+rVV10", "program": "dft", "energy_above_hull_meV_per_atom": 86, "magnetic_order": "antiferromagnetic"}, "notes_on_the_results": {"notes": ["Every transition is moved up by 0.76 eV, which makes the least direct gap 1.11 eV, as in HSE06. The band gap in HSE06 is 1.01 eV, and without phonons nothing is absorbed between the two.", "The transition across r²SCAN+U+rVV10's least direct gap is weak: its Kane energy 2|p|²/m is 0.02 eV, as a mean over polarisations. No transition at that point up to 3.0 eV higher has a mean Kane energy of 1 eV.", "Some polarisation reaches 1 per μm at 1.11 eV, and at 1.65 eV all of them do, a spread of 0.54 eV. The first polarisation lies at 26° from c and the last at 17° from a, 86° apart.", "Up to 8 eV, the mean ε₂, smoothed by 0.1 eV, has peaks of 3.3 at 1.9 eV, 1.9 at 3.6 eV, 2.1 at 5.0 eV and 2.0 at 6.7 eV.", "Light of 589 nm lies above the direct gap, so the index there is the real part of a complex one, which we haven't tested and which can change fast with the wavelength. The mean index doesn't rise from 656 nm to 486, where it is 2.06 and 1.78, so it has no Abbe number.", "Sunlight (AM1.5G) offers 47.6 mA/cm² above the band gap of 1.01 eV, of which a film 500 nm thick on a mirror, with no reflection at its front, absorbs 43.9 by direct transitions. With only the radiative loss of a perfect absorber with that gap, a film's efficiency would be 29.1%. That is as uncertain as the absorption near the edge.", "The shift exceeds the gap that it corrects, so the strength of the absorption near the edge is uncertain. Where that absorption is strong, the index is uncertain too, even at long wavelengths. In a magnet one shift for all transitions is crude, and those within an ion's own shell, which colour many such crystals, are missing. Local fields would lower the index and the absorption most for light polarised perpendicular to its chains.", "The remaining notes are on the crystal's structure and ground state.", "The crystal's relaxation moved far from the starting structure."]}, "run_times": {"this_property": ["HSE06 single point with band energies (16 atoms, 18 k-points, bands at 7 k-points, spin-polarised): 62 s on 16 vCPUs (Intel Xeon).", "r²SCAN+U+rVV10 single point with independent-particle optics (16 atoms, 216 k-points, 108-point k-mesh for the optics, 151 bands, k·p interpolation between the k-points, spin-polarised): 2.7 min on 16 vCPUs (Intel Xeon).", "r²SCAN+U+rVV10 single point with independent-particle optics (16 atoms, 216 k-points, 1 k-point for the optics, 31 empty bands, spin-polarised): 44 s on 16 vCPUs (Intel Xeon).", "Together these used 72 vCPU-minutes."]}}